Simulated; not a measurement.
{"series": "Core levels after adsorption of water and the alcohols, ROH, on Ir(111), with a quarter layer of O in fcc hollows (2×2)", "what_changes": "the group R", "about": "These values are gathered from the members' own records, and the series may have further members that aren't given here. A pair of members is compared in the methods that have both. The methods disagree on it if two put it in opposite orders, each by more than any stated margin, and it's otherwise too close to tell if one is within that margin. Signs are counted likewise. A percentage is null where the mean size is within the margin. Agreement between methods doesn't show that they're right.", "quantities": [{"quantity": "O 1s binding energy from the Fermi level, in eV", "methods_and_checks": ["Plane-wave PAW DFT in VASP 6.6.1, as the difference of total energies with and without a core hole, corrected on a surface for the hole's periodic images. Each functional takes the same structure, which r²SCAN+rVV10 in our DFT code relaxed, mostly from a learned potential's proposal. Each element's binding energies are tied to one measured line, so the functionals' agreement on their size shows little, and it's their changes between members that test them. The runs have a frozen core, and on our test molecules r²SCAN's 2p shifts of Al, Si, P and S were on average 6 to 7% larger than all-electron PySCF's, by up to 0.6 eV, and some metals' were off by as large a share or more. A small shift whose initial- and final-state parts nearly cancel can be off by a larger one. A member with unlike atoms of an element gives the sort that its note names. Unless the quantity names an element, that atom can be of another element from one member to the next, as the one that binds comes first. Outside metals each face has its own zero, its vacuum level, so a change of binding energy between faces includes that of their potentials, and spectra wouldn't show it as it stands. Members can differ in their site and coverage, and their own records have the known errors."], "members": [{"member": "H2O", "note": "1s of O in H2O, bonded to 2 H, and to Ir of the surface", "r²SCAN": 533.49, "RPBE": 533.48, "PBEsol": 533.42}, {"member": "MeOH", "note": "1s of O in MeOH, bonded to H and C, and to Ir of the surface", "r²SCAN": 533.01, "RPBE": 533.05, "PBEsol": 533.06}, {"member": "EtOH", "note": "1s of O in EtOH, bonded to H and C, and to Ir of the surface", "r²SCAN": 532.67, "RPBE": 532.72, "PBEsol": 532.74}, {"member": "iPrOH", "note": "1s of O in iPrOH, bonded to H and C, and to Ir of the surface", "r²SCAN": 532.68, "RPBE": 532.73, "PBEsol": 532.75}, {"member": "tBuOH", "note": "1s of O in tBuOH, bonded to H and C, and to Ir of the surface; its sort is unchecked against measurements", "r²SCAN": 532.26, "RPBE": 532.31, "PBEsol": 532.33}], "agreement": {"margin": 0.1, "all methods": {"on_each_member's_sign": {"agree": 5, "disagree": 0}, "on_each_pair's_order": {"agree": 9, "disagree": 0, "too_close_to_tell": 1}}, "RPBE against r²SCAN": {"on_each_member's_sign": {"agree": 5, "disagree": 0}, "on_each_pair's_order": {"agree": 9, "disagree": 0, "too_close_to_tell": 1}, "mean_difference": 0.036, "mean_absolute_difference_as_percent_of_the_mean_size": 0.0, "mean_absolute_difference_in_changes_between_members_as_percent_of_their_mean_size": 4.6}, "PBEsol against r²SCAN": {"on_each_member's_sign": {"agree": 5, "disagree": 0}, "on_each_pair's_order": {"agree": 9, "disagree": 0, "too_close_to_tell": 1}, "mean_difference": 0.038, "mean_absolute_difference_as_percent_of_the_mean_size": 0.0, "mean_absolute_difference_in_changes_between_members_as_percent_of_their_mean_size": 10.7}}}, {"quantity": "shift of the named atom's line from the free molecule's, in eV", "methods_and_checks": ["Plane-wave PAW DFT in VASP 6.6.1, as the difference of total energies with and without a core hole, corrected on a surface for the hole's periodic images. Each functional takes the same structure, which r²SCAN+rVV10 in our DFT code relaxed, mostly from a learned potential's proposal. Each element's binding energies are tied to one measured line, so the functionals' agreement on their size shows little, and it's their changes between members that test them. The runs have a frozen core, and on our test molecules r²SCAN's 2p shifts of Al, Si, P and S were on average 6 to 7% larger than all-electron PySCF's, by up to 0.6 eV, and some metals' were off by as large a share or more. A small shift whose initial- and final-state parts nearly cancel can be off by a larger one. A member with unlike atoms of an element gives the sort that its note names. Unless the quantity names an element, that atom can be of another element from one member to the next, as the one that binds comes first. Outside metals each face has its own zero, its vacuum level, so a change of binding energy between faces includes that of their potentials, and spectra wouldn't show it as it stands. Members can differ in their site and coverage, and their own records have the known errors."], "members": [{"member": "H2O", "note": "1s of O in H2O, bonded to 2 H, and to Ir of the surface; counted from free H2O's O bonded to 2 H", "r²SCAN": -0.69, "RPBE": -0.95, "PBEsol": -0.75}, {"member": "MeOH", "note": "1s of O in MeOH, bonded to H and C, and to Ir of the surface; counted from free MeOH's O bonded to H and C", "r²SCAN": -0.38, "RPBE": -0.57, "PBEsol": -0.39}, {"member": "EtOH", "note": "1s of O in EtOH, bonded to H and C, and to Ir of the surface; counted from free EtOH's O bonded to H and C", "r²SCAN": -0.38, "RPBE": -0.54, "PBEsol": -0.36}, {"member": "iPrOH", "note": "1s of O in iPrOH, bonded to H and C, and to Ir of the surface; counted from free iPrOH's O bonded to H and C", "r²SCAN": -0.1, "RPBE": -0.26, "PBEsol": -0.08}, {"member": "tBuOH", "note": "1s of O in tBuOH, bonded to H and C, and to Ir of the surface; counted from free tBuOH's O bonded to H and C; its sort is unchecked against measurements", "r²SCAN": -0.3, "RPBE": -0.44, "PBEsol": -0.28}], "agreement": {"margin": 0.1, "all methods": {"on_each_member's_sign": {"agree": 4, "disagree": 0, "too_close_to_tell": 1}, "on_each_pair's_order": {"agree": 7, "disagree": 0, "too_close_to_tell": 3}}, "RPBE against r²SCAN": {"on_each_member's_sign": {"agree": 4, "disagree": 0, "too_close_to_tell": 1}, "on_each_pair's_order": {"agree": 7, "disagree": 0, "too_close_to_tell": 3}, "mean_difference": -0.182, "mean_absolute_difference_as_percent_of_the_mean_size": 49.2, "mean_absolute_difference_in_changes_between_members_as_percent_of_their_mean_size": 21.4}, "PBEsol against r²SCAN": {"on_each_member's_sign": {"agree": 4, "disagree": 0, "too_close_to_tell": 1}, "on_each_pair's_order": {"agree": 7, "disagree": 0, "too_close_to_tell": 3}, "mean_difference": -0.002, "mean_absolute_difference_as_percent_of_the_mean_size": 7.0, "mean_absolute_difference_in_changes_between_members_as_percent_of_their_mean_size": 15.1}}}, {"quantity": "shift from the substrate's own line, of a surface atom that the species has changed, in eV", "methods_and_checks": ["Plane-wave PAW DFT in VASP 6.6.1, as the difference of total energies with and without a core hole, corrected on a surface for the hole's periodic images. Each functional takes the same structure, which r²SCAN+rVV10 in our DFT code relaxed, mostly from a learned potential's proposal. Each element's binding energies are tied to one measured line, so the functionals' agreement on their size shows little, and it's their changes between members that test them. The runs have a frozen core, and on our test molecules r²SCAN's 2p shifts of Al, Si, P and S were on average 6 to 7% larger than all-electron PySCF's, by up to 0.6 eV, and some metals' were off by as large a share or more. A small shift whose initial- and final-state parts nearly cancel can be off by a larger one. A member with unlike atoms of an element gives the sort that its note names. Unless the quantity names an element, that atom can be of another element from one member to the next, as the one that binds comes first. Outside metals each face has its own zero, its vacuum level, so a change of binding energy between faces includes that of their potentials, and spectra wouldn't show it as it stands. Members can differ in their site and coverage, and their own records have the known errors."], "members": [{"member": "H2O", "note": "4f7/2 of surface Ir bonded to 9 Ir, and to O of the species", "r²SCAN": -0.36, "RPBE": -0.37, "PBEsol": -0.34}, {"member": "MeOH", "note": "4f7/2 of surface Ir bonded to 9 Ir, and to O of the species", "r²SCAN": -0.34, "RPBE": -0.35, "PBEsol": -0.33}, {"member": "EtOH", "note": "4f7/2 of surface Ir bonded to 9 Ir, and to O of the species", "r²SCAN": -0.36, "RPBE": -0.37, "PBEsol": -0.34}, {"member": "iPrOH", "note": "4f7/2 of surface Ir bonded to 9 Ir, and to O of the species", "r²SCAN": -0.32, "RPBE": -0.33, "PBEsol": -0.3}, {"member": "tBuOH", "note": "4f7/2 of surface Ir bonded to 9 Ir, and to O of the species; its sort is unchecked against measurements", "r²SCAN": -0.38, "RPBE": -0.39, "PBEsol": -0.36}], "agreement": {"margin": 0.1, "all methods": {"on_each_member's_sign": {"agree": 5, "disagree": 0}, "on_each_pair's_order": {"agree": 0, "disagree": 0, "too_close_to_tell": 10}}, "RPBE against r²SCAN": {"on_each_member's_sign": {"agree": 5, "disagree": 0}, "on_each_pair's_order": {"agree": 0, "disagree": 0, "too_close_to_tell": 10}, "mean_difference": -0.01, "mean_absolute_difference_as_percent_of_the_mean_size": 2.8, "mean_absolute_difference_in_changes_between_members_as_percent_of_their_mean_size": null}, "PBEsol against r²SCAN": {"on_each_member's_sign": {"agree": 5, "disagree": 0}, "on_each_pair's_order": {"agree": 0, "disagree": 0, "too_close_to_tell": 10}, "mean_difference": 0.018, "mean_absolute_difference_as_percent_of_the_mean_size": 5.1, "mean_absolute_difference_in_changes_between_members_as_percent_of_their_mean_size": null}}}, {"quantity": "C 1s binding energy from the Fermi level, in eV", "methods_and_checks": ["Plane-wave PAW DFT in VASP 6.6.1, as the difference of total energies with and without a core hole, corrected on a surface for the hole's periodic images. Each functional takes the same structure, which r²SCAN+rVV10 in our DFT code relaxed, mostly from a learned potential's proposal. Each element's binding energies are tied to one measured line, so the functionals' agreement on their size shows little, and it's their changes between members that test them. The runs have a frozen core, and on our test molecules r²SCAN's 2p shifts of Al, Si, P and S were on average 6 to 7% larger than all-electron PySCF's, by up to 0.6 eV, and some metals' were off by as large a share or more. A small shift whose initial- and final-state parts nearly cancel can be off by a larger one. A member with unlike atoms of an element gives the sort that its note names. Unless the quantity names an element, that atom can be of another element from one member to the next, as the one that binds comes first. Outside metals each face has its own zero, its vacuum level, so a change of binding energy between faces includes that of their potentials, and spectra wouldn't show it as it stands. Members can differ in their site and coverage, and their own records have the known errors."], "members": [{"member": "MeOH", "note": "1s of C in MeOH, bonded to 3 H and O", "r²SCAN": 286.03, "RPBE": 286.05, "PBEsol": 285.94}, {"member": "EtOH", "note": "1s of C in EtOH, bonded to 2 H, O and C", "r²SCAN": 286.03, "RPBE": 286.05, "PBEsol": 285.99}, {"member": "iPrOH", "note": "1s of C in iPrOH, bonded to H, O and 2 C", "r²SCAN": 286.11, "RPBE": 286.13, "PBEsol": 286.1}, {"member": "tBuOH", "note": "1s of C in tBuOH, bonded to O and 3 C; its sort is unchecked against measurements", "r²SCAN": 286.26, "RPBE": 286.3, "PBEsol": 286.3}], "agreement": {"margin": 0.1, "all methods": {"on_each_member's_sign": {"agree": 4, "disagree": 0}, "on_each_pair's_order": {"agree": 3, "disagree": 0, "too_close_to_tell": 3}}, "RPBE against r²SCAN": {"on_each_member's_sign": {"agree": 4, "disagree": 0}, "on_each_pair's_order": {"agree": 3, "disagree": 0, "too_close_to_tell": 3}, "mean_difference": 0.025, "mean_absolute_difference_as_percent_of_the_mean_size": 0.0, "mean_absolute_difference_in_changes_between_members_as_percent_of_their_mean_size": 7.8}, "PBEsol against r²SCAN": {"on_each_member's_sign": {"agree": 4, "disagree": 0}, "on_each_pair's_order": {"agree": 3, "disagree": 0, "too_close_to_tell": 3}, "mean_difference": -0.025, "mean_absolute_difference_as_percent_of_the_mean_size": 0.0, "mean_absolute_difference_in_changes_between_members_as_percent_of_their_mean_size": 54.5}}}]}